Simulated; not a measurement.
{"formula": "Be3Al2Si6O18", "space_group": "P6/mcc", "property": "phonon spectrum", "method": {"name": "harmonic phonons by finite displacements in r²SCAN", "program": "The DFT code for the forces and phonopy 4.13 for the interpolation, with our own scripts for the force constants and sums", "known_error": "In our tests of r²SCAN on insulators without moments, the highest optical frequency at Γ, without any longitudinal shift, was typically 1.3% from the measured one (91 crystals) and the entropy at 298 K 1.2% (62), with nine in ten within about 6 and 4%, but one soft polar mode was 30% too low."}, "notes": ["The force constants are from frozen waves at 4 distinct wavevectors, on a superlattice that is at least 18 Å across.", "The LO–TO splitting is from Born charges and ε∞ found by perturbation theory with r²SCAN.", "The optical frequencies at Γ are without the shift of the longitudinal modes.", "The sums over the modes are given whether or not the crystal survives to each temperature, and leave out anharmonicity and thermal expansion.", "An instability between the calculated wavevectors could be missed, as could a weak one to a uniform strain.", "The Debye temperature is that of a Debye spectrum with the same mean frequency, and can lie far from the usual one, which rests on the sound waves.", "The dispersion's lines are in the reciprocal axes of the conventional cell, and run from Γ up to the wave that doubles the primitive cell. A point with * is interpolated, which is least sure for the lowest branches, and can make a real mode imaginary. At ζ = 0 the longitudinal modes have their shift for that direction. Only the lowest and the highest modes are listed, and … stands for the rest.", "The remaining notes are on the crystal's structure and ground state.", "The gap in r²SCAN is typically 20 to 30% too narrow, by our tests."], "values": {"has_imaginary_modes": false, "highest_frequency_cm-1": 1296, "optical_frequencies_at_gamma_cm-1": [131, 141, 141, 145, 145, 146, 146, 147, 147, 169, 184, 184, 187, 187, 188, 188, 194, 195, 195, 207, 219, 220, 222, 224, 228, 228, 230, 256, 256, 257, 257, 262, 262, 271, 279, 289, 289, 296, 299, 299, 300, 302, 307, 310, 310, 316, 316, 322, 322, 337, 347, 347, 347, 347, 356, 356, 363, 379, 379, 383, 383, 388, 388, 392, 396, 418, 422, 422, 423, 425, 425, 433, 435, 442, 442, 450, 450, 456, 458, 458, 467, 485, 485, 493, 510, 512, 512, 512, 513, 513, 524, 531, 531, 539, 543, 543, 562, 562, 562, 583, 585, 585, 591, 591, 596, 606, 606, 625, 641, 652, 653, 653, 672, 672, 682, 682, 682, 684, 684, 696, 696, 740, 746, 746, 747, 771, 771, 780, 780, 794, 798, 814, 814, 814, 882, 883, 915, 915, 919, 919, 919, 921, 923, 923, 962, 962, 1004, 1004, 1010, 1018, 1018, 1020, 1020, 1021, 1051, 1051, 1067, 1078, 1133, 1151, 1151, 1195, 1195, 1204, 1204, 1230, 1234, 1234, 1252, 1252, 1258], "highest_longitudinal_frequency_at_gamma_cm-1": 1296, "frequencies_at_zone_boundary_cm-1": {"M": [84, 97, 119, 121, 127, 133, 136, 138, 140, 154, 166, 168, 170, 171, 178, 180, 183, 186, 186, 187, 192, 193, 195, 202, 216, 219, 223, 226, 226, 231, 244, 244, 250, 251, 259, 271, 271, 273, 278, 283, 294, 298, 303, 303, 309, 309, 314, 317, 321, 323, 336, 338, 338, 345, 350, 352, 353, 354, 360, 361, 364, 371, 372, 383, 393, 394, 404, 406, 406, 409, 414, 421, 423, 429, 430, 434, 434, 443, 446, 450, 460, 460, 474, 485, 487, 495, 499, 500, 504, 515, 519, 525, 528, 528, 538, 538, 539, 540, 542, 546, 558, 572, 577, 586, 591, 596, 596, 600, 600, 616, 619, 628, 640, 658, 658, 678, 681, 685, 688, 693, 694, 701, 710, 714, 715, 726, 744, 759, 769, 777, 780, 783, 788, 790, 813, 814, 864, 869, 909, 913, 919, 919, 920, 921, 922, 923, 932, 934, 958, 986, 1009, 1014, 1018, 1021, 1024, 1035, 1043, 1051, 1052, 1052, 1102, 1118, 1151, 1151, 1199, 1207, 1217, 1225, 1228, 1233, 1239, 1241, 1285, 1291], "A": [90, 90, 90, 90, 152, 152, 152, 152, 163, 163, 174, 174, 175, 175, 175, 175, 194, 194, 194, 194, 204, 204, 214, 214, 214, 214, 216, 216, 227, 227, 227, 227, 228, 228, 249, 249, 259, 259, 282, 282, 282, 282, 302, 302, 302, 302, 316, 316, 334, 334, 334, 334, 346, 346, 372, 372, 372, 372, 375, 375, 379, 379, 379, 379, 393, 393, 400, 400, 400, 400, 414, 414, 421, 421, 421, 421, 442, 442, 471, 471, 471, 471, 471, 471, 483, 483, 483, 483, 491, 491, 516, 516, 516, 516, 520, 520, 553, 553, 553, 553, 558, 558, 598, 598, 598, 598, 615, 615, 624, 624, 630, 630, 630, 630, 650, 650, 676, 676, 676, 676, 692, 692, 692, 692, 758, 758, 758, 758, 758, 758, 798, 798, 798, 798, 803, 803, 846, 846, 900, 900, 916, 916, 916, 916, 939, 939, 939, 939, 1022, 1022, 1022, 1022, 1029, 1029, 1029, 1029, 1039, 1039, 1049, 1049, 1124, 1124, 1151, 1151, 1200, 1200, 1200, 1200, 1243, 1243, 1243, 1243, 1244, 1244], "L": [122, 122, 134, 134, 134, 134, 144, 144, 154, 154, 167, 167, 167, 167, 180, 180, 186, 186, 187, 187, 205, 205, 208, 208, 215, 215, 225, 225, 225, 225, 231, 231, 240, 240, 243, 243, 260, 260, 271, 271, 272, 272, 303, 303, 309, 309, 332, 332, 335, 335, 348, 348, 350, 350, 354, 354, 362, 362, 372, 372, 382, 382, 386, 386, 394, 394, 394, 394, 401, 401, 401, 401, 421, 421, 427, 427, 439, 439, 453, 453, 455, 455, 481, 481, 484, 484, 489, 489, 505, 505, 513, 513, 523, 523, 530, 530, 547, 547, 548, 548, 564, 564, 592, 592, 596, 596, 598, 598, 620, 620, 641, 641, 649, 649, 652, 652, 679, 679, 681, 681, 700, 700, 714, 714, 733, 733, 748, 748, 762, 762, 787, 787, 798, 798, 829, 829, 832, 832, 900, 900, 916, 916, 917, 917, 941, 941, 952, 952, 964, 964, 1019, 1019, 1021, 1021, 1032, 1032, 1051, 1051, 1069, 1069, 1086, 1086, 1151, 1151, 1204, 1204, 1227, 1227, 1232, 1232, 1251, 1251, 1261, 1261]}, "dispersion_cm-1": {"(ζ, 0, 0)": {"ζ = 0": [0, 0, 0, 131, 141, 141, 145, 145, 146, 146, 147, 147, 169, 184, 184, 187, 187, 188, 188, 194, 195, 195, 207, 219, 220, "…", 1230, 1234, 1234, 1252, 1252, 1258, 1296], "ζ = 1/4*": [51, 60, 111, 123, 130, 137, 142, 143, 143, 149, 156, 157, 160, 176, 179, "…", 1238, 1239, 1247, 1274, 1295], "ζ = 1/2": [84, 97, 119, 121, 127, 133, 136, 138, 140, 154, 166, 168, 170, 171, 178, "…", 1233, 1239, 1241, 1285, 1291]}, "(ζ, ζ, 0)": {"ζ = 0": [0, 0, 0, 131, 141, 141, 145, 145, 146, 146, 147, 147, 169, 184, 184, 187, 187, 188, 188, 194, 195, 195, 207, 219, 220, "…", 1230, 1234, 1234, 1252, 1252, 1258, 1296], "ζ = 1/3*": [106, 106, 113, 114, 119, 127, 127, 154, 159, 159, 162, 162, 166, 166, 172, 172, 178, 189, 189, 189, 189, 194, 201, 201, "…", 1217, 1217, 1234, 1235, 1237, 1237, 1289, 1289], "ζ = 1/2": [84, 97, 119, 121, 127, 133, 136, 138, 140, 154, 166, 168, 170, 171, 178, "…", 1233, 1239, 1241, 1285, 1291]}, "(0, 0, ζ)": {"ζ = 0": [0, 0, 0, 131, 141, 141, 145, 145, 146, 146, 147, 147, 169, 184, 184, 187, 187, 188, 188, 194, 195, 195, 210, 219, 220, "…", 1204, 1204, 1230, 1234, 1234, 1252, 1252, 1258], "ζ = 1/4*": [45, 45, 93, 128, 128, 143, 146, 146, 155, 155, 156, 156, 169, 177, 177, 181, 181, 196, 199, 199, 202, 202, 213, 214, "…", 1203, 1203, 1234, 1236, 1236, 1249, 1249, 1254], "ζ = 1/2": [90, 90, 90, 90, 152, 152, 152, 152, 163, 163, 174, 174, 175, 175, 175, 175, 194, 194, 194, 194, 204, 204, 214, 214, 214, 214, 216, 216, 227, 227, 227, 227, 228, 228, 249, 249, 259, 259, 282, 282, 282, 282, 302, 302, 302, 302, "…", 1124, 1124, 1151, 1151, 1200, 1200, 1200, 1200, 1243, 1243, 1243, 1243, 1244, 1244]}}, "density_of_states": {"bin_width_cm-1": 100, "percent_of_modes": [1, 12, 12, 14, 12, 11, 9, 6, 3, 6, 6, 2, 6]}, "mean_frequency_cm-1": 560, "mean_frequency_by_element_cm-1": {"Be": 638, "Al": 414, "Si": 622, "O": 543}, "debye_temperature_of_the_mean_frequency_K": 1075, "widest_gap_cm-1": 43, "branch_groups": [{"branches": 162, "range_cm-1": [0, 1133], "kinetic_energy_percent": {"O": 61, "Si": 21, "Be": 11}}, {"branches": 2, "range_cm-1": [1150, 1152], "kinetic_energy_percent": {"O": 78, "Si": 22}}, {"branches": 10, "range_cm-1": [1195, 1296], "kinetic_energy_percent": {"O": 80, "Si": 18}}], "zero_point_energy_meV_per_atom": 104.2, "vibrational_free_energy_meV_per_atom": {"50 K": 104, "100 K": 104, "200 K": 99, "298 K": 90, "600 K": 32, "1000 K": -94}, "vibrational_entropy_J_per_K_mol_atoms": {"50 K": 0.3, "100 K": 1.9, "200 K": 6.7, "298 K": 11.7, "600 K": 24.4, "1000 K": 35.8}, "isochoric_heat_capacity_J_per_K_mol_atoms": {"50 K": 1.0, "100 K": 4.1, "200 K": 10.3, "298 K": 14.7, "600 K": 20.9, "1000 K": 23.3}, "isochoric_specific_heat_at_298_K_J_per_g_K": 0.792, "mean_on_site_force_constant_N_per_m": {"Be": 236, "Al": 313, "Si": 804, "O": 389}, "rms_displacement_along_one_axis_at_298_K_Å": {"Be": 0.074, "Al": 0.06, "Si": 0.055, "O": 0.079}, "rms_displacement_along_one_axis_at_0_K_Å": {"Be": 0.059, "Al": 0.043, "Si": 0.038, "O": 0.055}, "rms_displacement_by_axis_at_298_K_Å": {"Be": {"c": 0.073, "perpendicular to c": 0.074}, "Al": {"c": 0.061, "perpendicular to c": 0.06}, "Si": {"c": 0.057, "perpendicular to c": 0.054}, "O": {"c": 0.084, "perpendicular to c": 0.077}}}, "measured": ["The measured heat capacity is 14.41 J/(K·mol of atoms), at 298 K (quoted by Pilati et al., American Mineralogist, 1997).", "A measured heat capacity is at constant pressure, and so tends to lie above one at constant volume. It also includes any share of the spins and of the conduction electrons.", "Measured: Debye temperature 799 K (from elastic constants, measured elastic constants).", "Measured: heat capacity 450 J/(mol K), or 15.5 J/(K·mol of atoms) (beryl).", "Measured: heat capacity 417 J/(mol K) (beryl, 298 K).", "Measured: standard entropy 346.7 J/(mol K) (beryl, 298.15 K).", "Measured: standard entropy 346.7 J/(mol K), or 11.96 J/(K·mol of atoms) (beryl, 298.15 K)."], "structure": {"cell": {"a": 9.215, "c": 9.212}, "sites": [["Be", "6f", 0.5, 0, 0.25], ["Al", "4c", "1/3", "2/3", 0.25], ["Si", "12l", 0.1157, 0.3881, 0], ["O", "12l", 0.0738, 0.7633, 0], ["O", "24m", 0.1453, 0.4991, 0.1454]], "relaxed_in": "r²SCAN", "starting_structure": "a measured one from the Crystallography Open Database"}, "ground_state": {"method": "r²SCAN", "program": "dft", "energy_above_hull_meV_per_atom": 0, "magnetic_order": "none"}, "notes_on_the_results": {"notes": ["The zone's boundary is listed only where a wave doubles the cell. The softest mode there has 54% of its kinetic energy on O, 29% on Si and 11% on Al, and moves the atoms mostly along c."]}, "run_times": {"this_property": ["r²SCAN single point, 52 runs: from 12 s (58 atoms, 48 k-points) to 91 s (116 atoms, 24 k-points) on 16 vCPUs (AMD EPYC), summing to 50 min.", "r²SCAN single point, 25 runs: from 30 s (58 atoms, 48 k-points) to 84 s (116 atoms, 24 k-points) on 16 vCPUs (AMD EPYC), summing to 26 min.", "r²SCAN DFPT permittivity and Born charges with their ground state (58 atoms, 3×3×3 k-mesh, further k-points of its own for the field's response): 46 s on 16 vCPUs (AMD EPYC).", "phonopy, phonon spectrum and thermal properties from given force constants (58 atoms): 11 s on 4 vCPUs (AMD EPYC).", "phonopy, phonon density of states from given force constants (58 atoms): 6 s on 4 vCPUs (AMD EPYC).", "phonopy, phonon dispersion from given force constants (58 atoms): 3 s on 4 vCPUs (AMD EPYC).", "Together these used 21 vCPU-hours."]}}